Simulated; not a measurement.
{"formula": "AgAu5Sb6", "space_group": "C2/m", "property": "Bader charges", "method": {"name": "r²SCAN, with Bader's analysis of the density", "program": "our DFT code", "known_error": "In our tests on over 100 crystals, our DFT code's and VASP's mean charges of an element differed by 0.01 e in the median, and by about 0.3 e at most, in perchlorates, where our DFT code's match a calculation with all the electrons."}, "notes": ["A Bader charge is not an oxidation state: in a salt it's usually smaller, and in an alloy it also counts how the atoms share the space.", "Our own script averages the atoms' charges, and gives any maximum of the density on a bond between two like atoms of a non-metal or metalloid to those atoms.", "Electrons between the atoms, as in an electride, count as an atom's unless the density has a maximum there.", "The values leave out spin–orbit coupling."], "structure": {"cell": {"a": 7.041, "b": 12.097, "c": 6.967, "beta": 109.52}, "sites": [["Ag", "2a", 0, 0, 0], ["Au", "2d", 0, 0.5, 0.5], ["Au", "4g", 0, 0.3336, 0], ["Au", "4h", 0, 0.1673, 0.5], ["Sb", "4i", 0.2528, 0, 0.7369], ["Sb", "8j", 0.2441, 0.3305, 0.7473]], "relaxed_in": "r²SCAN", "starting_structure": "a calculated one from the Alexandria database"}, "values": {"mean_charges_e": {"Ag": -0.08, "Au": -0.57, "Sb": 0.49}, "mean_basin_volumes_Å3": {"Ag": 21.1, "Au": 23.8, "Sb": 23.2}}, "ground_state": {"method": "r²SCAN", "program": "our DFT code", "energy_above_hull_meV_per_atom": 80, "magnetic_order": "none"}, "run_times": {"this_property": ["Our DFT code, r²SCAN single point with Bader charges (12 atoms, 7×7×7 k-mesh): 28 s on 16 vCPUs (Intel Xeon)."]}}